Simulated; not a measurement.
{"formula": "AgTaO3", "space_group": "R-3c", "property": "point defect", "of": {"defect": "W on Ta's site"}, "method": {"name": "HSE06 supercell at one k-point, with the atoms held where r²SCAN left them after a search in PBEsol, and corrected for its size", "program": "VASP 6.6.1, with our DFT code for the band gap and the permittivities, and pydefect 0.10.1 for the correction"}, "notes": ["Each charge's spin was chosen at a k-point that splits degenerate levels, and in PBEsol unless another came close there, so a higher one may be the true one. Only the nearest neighbours are listed, so longer bonds may be left out.", "Spin–orbit coupling is left out, though it is strong in the 5d shell of W, so any level or spin that involves that shell is less sure.", "The remaining notes are on the crystal's structure and ground state.", "r²SCAN puts Cu's and Ag's filled d levels too high, so such a compound's gap is typically 0.8 to 1.5 eV too narrow, and can close."], "caution": "Some of these results are doubtful; see the notes after them.", "structure": {"cell": {"a": 5.522, "c": 13.763}, "sites": [["Ag", "6a", 0, 0, 0.25], ["Ta", "6b", 0, 0, 0], ["O", "18e", 0.442, 0, 0.25]], "relaxed_in": "r²SCAN", "starting_structure": "a calculated one from the Materials Project"}, "values": {"host_band_gap_eV": 3.37, "stable_charges": [1, 0, -1, -2], "transition_levels": [{"charges": "+1/0", "above_valence_band_eV": 2.85, "below_conduction_band_eV": 0.52}, {"charges": "0/-1", "above_valence_band_eV": 3.06, "below_conduction_band_eV": 0.31}, {"charges": "-1/-2", "above_valence_band_eV": 3.2, "below_conduction_band_eV": 0.18}]}, "ground_state": {"method": "r²SCAN", "program": "our DFT code", "energy_above_hull_meV_per_atom": 0, "magnetic_order": "none"}, "notes_on_the_results": {"notes": ["Charges from +1 to −3 were calculated, in a supercell of 60 atoms whose images lie 9.6 Å apart. There, at one mean-value k-point, away from Γ, VASP relaxed 18 defect structures with PBEsol, and then, with r²SCAN, the best at each charge that the defect held. A relaxation stops, often at its first step in the second functional, once it is predicted to gain under 4 meV more in the first or 8 meV in the second, and that gain is counted. One that runs out of steps may have up to 50 meV left. The size correction (after Kumagai and Oba) uses a static permittivity taken as over 200. In our DFT code's perturbation theory with r²SCAN a polar vibration is too near zero in frequency to fix the permittivity, and that vibration is taken as real and very soft.", "VASP then ran HSE06 on five of the defect's structures and on the perfect cell, with the atoms held. Those are the states that were stable in r²SCAN or might become so, with any other spin that lay lowest in PBEsol but that neither of the two could hold, and the hybrid hasn't tested any other charge. The valence-band top is the perfect cell's highest level, moved by r²SCAN's step from its k-point to the true top, and the gap of 3.4 eV is HSE06's by our DFT code. These values leave out spin–orbit coupling, which narrows the ground state's gap by 0.06 eV.", "As the Fermi level rises through the gap, the defect's charge goes from +1 to 0, then −1, then −2. (+1/0) lies 2.85 eV above the valence-band top and 0.52 eV below the conduction-band bottom. (0/−1) lies 3.06 eV above the valence-band top and 0.31 eV below the conduction-band bottom. (−1/−2) lies 3.20 eV above the valence-band top and 0.18 eV below the conduction-band bottom.", "Counting from the valence-band top, the study from r²SCAN's energies, in the same gap, has (+1/0) at 2.94 eV; (0/−2) at 3.16 eV. That study's energy at a charge of 0 isn't plain r²SCAN's, whose self-interaction tends to spread a carrier. The trapped electron's energy is taken from its orbital, as calculated in the same structure without that carrier.", "At a charge of +1, it has 6 O at 1.92 to 1.94 Å, where Ta had 6 O at 1.99 Å. At a charge of 0, with one unpaired electron and 77% of the atoms' spin on one W, it has 6 O at 1.90 to 2.00 Å, where Ta had 6 O at 1.99 Å. At a charge of −1, with two unpaired electrons and 76% of the atoms' spin on one W, it has 6 O at 1.98 to 2.01 Å, where Ta had 6 O at 1.99 Å. At a charge of −2, with three unpaired electrons and 67% of the atoms' spin on one W, it has 6 O at 2.02 Å, where Ta had 6 O at 1.99 Å.", "With self-interaction taken out, the study in r²SCAN traps an electron 0.43 eV from the conduction-band bottom, at a charge of 0. Methods can differ by half an eV or more on such a carrier, even on one structure.", "Where W has a partly filled d or f shell, its levels are less sure, since its structures and spins come from semilocal functionals, and a hybrid too can misplace such a shell. That near the conduction-band bottom, and at so high a charge, (−1/−2) may not lie in the gap at all, given the error of the correction for the cell's size.", "The charges 0 and −1 are stable by 0.10 eV at most, which is within this method's error, so they may not all be stable. In such a compound of Ta, HSE06's gap may be too wide as well as too narrow, and the levels' depths err with it."], "on_the_method": {"known_error": "Twenty donors' levels were 0.13 eV from measured ones on average, but the eight deeper than 0.1 eV were 0.3 off and the worst 1.2."}}, "run_times": {"this_property": ["Our DFT code, HSE06 single point with band energies (10 atoms, 4×4×4 k-mesh, bands at 2 k-points): 22 s on 16 vCPUs (AMD EPYC).", "Our DFT code, r²SCAN single point with band energies (10 atoms, 196 k-points, bands at 4 k-points): 9 s on 4 vCPUs (AMD EPYC).", "Our DFT code, r²SCAN DFPT Γ-point phonons, permittivity and Born charges with their ground state (10 atoms, 5×5×5 k-mesh, further k-points of its own for the field's response): 20 s on 16 vCPUs (AMD EPYC).", "Our DFT code, r²SCAN DFPT Γ-point phonons with their ground state (10 atoms, 8×8×8 k-mesh): 35 s on 16 vCPUs (AMD EPYC).", "pydefect, finite-size charge corrections, 29 runs: 2 to 3 s each on 4 vCPUs, summing to 62 s.", "Its runs, timed or not, include those on the perfect crystal, and the semilocal search for the defect's structures."]}}